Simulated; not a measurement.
{"formula": "IrCuZn2", "space_group": "P4/mmm", "property": "surface energy and work function", "of": {"face": "(1 1 1)", "termination": "IrCuZn2, with IrCuZn2 at 2.15 Å beneath it as cut"}, "method": {"name": "r²SCAN on a slab", "program": "dft", "known_error": "In our r²SCAN tests, work functions were 0.2 eV too low on average and up to 0.7 (37 faces of 16 crystals), and five elements' mean surface energies within 21% of measurement; compounds' are untested."}, "notes": ["The surface stress is rough: in our test on one face of a metal, it went from 0.8 to 1.9 N/m with the mesh and the thickness.", "The cut breaks 16.5 Cu–Zn (2.61 Å), 16.5 Ir–Zn (2.61 Å), 8.3 Ir–Cu (2.70 Å) and 8.3 Zn–Zn (2.70 Å) bonds per nm², for the two new faces together.", "The slab is bare and stoichiometric. A learned potential (PET-OMat) chose its cut and starting positions, from which r²SCAN relaxed it. A reconstruction may have been missed, and no other thickness was tried.", "The values leave out spin–orbit coupling."], "values": {"surface_energy_J_per_m2": 1.45, "work_function_eV": 4.91, "tensile_surface_stress_averaged_over_directions_N_per_m": 3.4, "outer_atoms_move_out_from_slab_middle_A": {"Cu": -0.01, "Ir": -0.17, "Zn": 0.13}}, "structure": {"cell": {"a": 3.824, "c": 3.563}, "sites": [["Ir", "1a", 0, 0, 0], ["Cu", "1c", 0.5, 0.5, 0], ["Zn", "2e", 0, 0.5, 0.5]], "relaxed_in": "r²SCAN", "starting_structure": "a calculated one from the Alexandria database", "slab": {"atoms": 28, "thickness_A": 15.1, "surface_cell": {"a": 5.23, "b": 5.23, "gamma": 62.3}}}, "ground_state": {"method": "r²SCAN", "program": "dft", "energy_above_hull_meV_per_atom": 0, "magnetic_order": "none"}, "run_times": {"this_property": ["The learned potential PET-OMat, first guess at the structure, which DFT may not use (4 atoms): 10 s on 4 vCPUs (AMD EPYC).", "The learned potential PET-OMat, screening and relaxations of candidate slabs, 3 runs (at most 112 atoms): from 21 s (1 face) to 1.9 min (13 faces) on 16 vCPUs, summing to 2.6 min.", "r²SCAN relaxation in a fixed cell, 4 runs (cell with vacuum, 4 steps): from 20 s to 33 s (both of those: 32 atoms, 49 k-points) on 16 vCPUs (AMD EPYC), summing to 95 s.", "r²SCAN single point, 5 runs: from 11 s (8 atoms, 2,057 k-points) to 61 s (32 atoms, 121 k-points, cell with vacuum) on 16 vCPUs (AMD EPYC), summing to 2.7 min.", "r²SCAN single point, 3 runs: from 16 s (8 atoms, 1,900 k-points) to 25 s (4 atoms, 3,751 k-points) on 4 vCPUs (AMD EPYC), summing to 59 s.", "Together these used 1.9 vCPU-hours.", "These runs were for 4 cuts of its faces together."]}}